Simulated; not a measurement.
{"formula": "Ge5As2Te8", "space_group": "P-3m1", "property": "Seebeck coefficient against doping and temperature", "of": {"carriers": "holes"}, "method": {"name": "Boltzmann equation at a constant relaxation time, on r²SCAN's bands with spin–orbit coupling and without rVV10", "program": "The DFT code and BoltzTraP2 26.3.1", "known_error": "In our tests on six undoped semimetals at 300 K, it had the wrong sign in four, and missed the measured coefficients by 9 to 177 μV/K. In later tests with the DFT code on ScAs and WSi₂, whose bands overlap by over 1 eV, it had the right signs, and missed their small coefficients by up to 7 μV/K. In our tests on 18 doped crystals with gaps under 1 eV in r²SCAN, it missed 76 measured coefficients by 24 μV/K in the median, and nine in ten by under 100."}, "notes": ["BoltzTraP2 interpolated the bands from 139 k-points that symmetry leaves distinct, and misses further points near the edges by about 13 meV.", "The undoped values hang on the gap, and the coefficient above all on the assumption that electrons and holes have the same relaxation time.", "Each mass is that of one parabolic band with as many holes and the same conductivity or Seebeck coefficient. Those are of the holes alone, and count the undoped crystal's own among them.", "The values without an axis are for grains of all orientations side by side.", "While one sign of carrier conducts, the coefficient depends on how the relaxation time changes with energy, and not on its length. The second set of values has scattering in proportion to the density of states, which in doped crystals missed measurements by more, nearly always falling short, and sometimes had the wrong sign.", "Doping only moves the Fermi level in the static crystal's bands, which is crude at 10²¹ per cm³. Phonon drag and polarons are left out, and whether the crystal can be so doped or so heated isn't calculated."], "caution": "Some of these results are doubtful; see the notes after them.", "structure": {"cell": {"a": 4.149, "c": 27.005}, "sites": [["Ge", "1a", 0, 0, 0], ["Ge", "2d", "1/3", "2/3", 0.1286], ["Ge", "2d", "1/3", "2/3", 0.7424], ["As", "2c", 0, 0, 0.3884], ["Te", "2c", 0, 0, 0.1922], ["Te", "2d", "1/3", "2/3", 0.3201], ["Te", "2d", "1/3", "2/3", 0.5552], ["Te", "2d", "1/3", "2/3", 0.9359]], "relaxed_in": "r²SCAN+rVV10", "starting_structure": "a calculated one from the Materials Project"}, "values": {"seebeck_coefficient_microvolt_per_K": null}, "ground_state": {"method": "r²SCAN+rVV10", "program": "dft", "energy_above_hull_meV_per_atom": 37, "magnetic_order": "none"}, "notes_on_the_results": {"notes": ["The interpolation misses further points near the edges by about 13 meV, which is more than our check allows. So the figures are only a guide, and aren't counted as this crystal's values.", "The undoped crystal's own electrons and holes change the coefficient by 10 μV/K or more up to 10¹⁸ per cm³ at 300 K, up to 10¹⁹ at 600 K and up to 10²⁰ at 900 K, and the second set's often at heavier doping and lower temperature too. Those values hang on the gap, and on giving electrons and holes the same relaxation time. r²SCAN usually makes a gap too narrow. HSE06 gives these bands a gap of 0.15 eV.", "The bands have a gap of 0.01 eV, against a gap or overlap of under 0.05 eV without spin–orbit coupling. A narrow gap or an overlap can change much with the method, and these results with it.", "Within 0.3 eV of their top, the valence bands have maxima at Γ (one valley), at a point near k = (0.14, 0, 0.13) (6 valleys, 0.14 eV lower), at a point near k = (0.16, 0.16, 0) (6 valleys, 0.27 eV lower), at a point near k = (0.02, 0.02, 0.5) (one valley, 0.28 eV lower) and further off at other points. Here k is in the reciprocal axes of the conventional cell. Valleys with a barrier of under 15 meV between them count as one.", "If the real crystal has a gap, even HSE06 may leave it too narrow or closed, since the structure was relaxed without one, which can move the bonds that set it.", "The highest power factor is sought among the dopings of 10¹⁷ to 10²¹ per cm³ that give the coefficient the carriers' own sign, and leave the Fermi level within 0.5 eV of the gap. At 300 K its coefficient is under 100 μV/K in size, so the carriers' own conduction of heat would leave a poor thermoelectric.", "The remaining notes are on the crystal's structure and ground state.", "Learned potentials relaxed some other structures of this formula and put them higher, and DFT didn't calculate them, so one may still be lower.", "The ground state's bands, in r²SCAN+rVV10, touch or overlap only slightly, and that functional can close a real gap."]}, "run_times": {"this_property": ["r²SCAN single point, 2 runs (15 atoms): 10 s (36 k-points) and 19 s (144 k-points) on 4 vCPUs (AMD EPYC).", "r²SCAN single point with band energies, 5 runs (15 atoms, 144 k-points): from 10 s (bands at 35 k-points) to 29 s (bands at 236 k-points) on 16 vCPUs (AMD EPYC), summing to 72 s.", "r²SCAN single point with band energies (15 atoms, 144 k-points, bands at 12 k-points): 22 s on 4 vCPUs (AMD EPYC).", "r²SCAN+SOC single point with band energies, 4 runs (15 atoms, 98 k-points): from 29 s (bands at 19 k-points) to 59 s (bands at 63 k-points) on 16 vCPUs (AMD EPYC), summing to 2.7 min.", "BoltzTraP2, band interpolation and Boltzmann transport (15 atoms, 15 bands, 139 irreducible k-points): 8 s on 4 vCPUs (Intel Xeon).", "BoltzTraP2, band interpolation and search for valleys (15 atoms, 15 bands, 139 irreducible k-points): 5 s on 4 vCPUs (Intel Xeon).", "Together these used 67 vCPU-minutes."]}}